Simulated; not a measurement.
{"formula": "NiV2Se4", "space_group": "C2/m", "property": "Bader charges", "method": {"name": "r²SCAN, with Bader's analysis of the density", "program": "our DFT code", "known_error": "In our tests on over 100 crystals, our DFT code's and VASP's mean charges of an element differed by 0.01 e in the median, and by about 0.3 e at most, in perchlorates, where our DFT code's match a calculation with all the electrons."}, "notes": ["A Bader charge is not an oxidation state: in a salt it's usually smaller, and in an alloy it also counts how the atoms share the space.", "Our own script averages the atoms' charges, and gives any maximum of the density on a bond between two like atoms of a non-metal or metalloid to those atoms.", "Electrons between the atoms, as in an electride, count as an atom's unless the density has a maximum there.", "The remaining notes are on the crystal's structure and ground state.", "r²SCAN can give a metal moments that are too large, or that the real one lacks, and can choose the wrong order."], "caution": "The crystal's structure or ground state is in some doubt; see the notes after the results.", "values": {"mean_charges_e": {"Ni": 0.68, "V": 1.35, "Se": -0.85}, "mean_basin_volumes_Å3": {"Ni": 11.4, "V": 10.4, "Se": 24.8}}, "structure": {"cell": {"a": 13.004, "b": 3.636, "c": 6.202, "beta": 116.37}, "sites": [["Ni", "2a", 0, 0, 0], ["V", "4i", 0.2585, 0, 0.2992], ["Se", "4i", 0.112, 0, 0.4474], ["Se", "4i", 0.3647, 0, 0.0211]], "relaxed_in": "r²SCAN", "starting_structure": "a measured one from the Crystallography Open Database"}, "ground_state": {"method": "r²SCAN", "program": "our DFT code", "energy_above_hull_meV_per_atom": 15, "magnetic_order": "antiferromagnetic"}, "notes_on_the_results": {"notes": ["The remaining notes are on the crystal's structure and ground state.", "Its volume ends 8% larger than in the measured structure from which it began, which is beyond the usual error.", "Learned potentials relaxed some other structures of this formula and put them higher, and DFT didn't calculate them, so one may still be lower.", "In its magnetic order, a distortion shifts atoms by up to 0.02 Å, which is averaged out in the structure that is given.", "The ground state's bands, in r²SCAN, touch or overlap only slightly, and that functional can close a real gap."]}, "run_times": {"this_property": ["Our DFT code, r²SCAN single point with Bader charges (14 atoms, 324 k-points, spin-polarised): 3.0 min on 16 vCPUs (Intel Xeon)."]}}